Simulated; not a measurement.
{"formula": "TiNb4S8", "space_group": "P6_3/mmc", "property": "surface energy and work function", "of": {"face": "(1 0 -1 1)", "termination": "half a plane of S, with half a plane of Ti at 0.23 Å, half a plane of S at 0.47 Å, 2 S at 1.34 Å and 4 Nb at 1.57 Å beneath it as cut"}, "method": {"name": "r²SCAN on a slab", "program": "dft"}, "notes": ["The cut isn't flat, but goes round some atoms.", "The cut breaks 11.0 Nb–S (2.49 to 2.52 Å), 8.8 Nb–Nb (3.34 to 3.45 Å), 1.1 Ti–Nb (3.08 Å) and 1.1 Ti–S (2.44 to 2.45 Å) bonds per nm², for the two new faces together.", "The slab is bare and stoichiometric. A learned potential (PET-OMat) chose its cut and starting positions, from which r²SCAN relaxed it.", "The remaining notes are on the crystal's structure and ground state.", "Without a U, r²SCAN can turn an insulating sulfide or selenide with moments into a metal, as r²SCAN did GaV₄S₈ in our tests, though most such metals had no gap in HSE06 either."], "caution": "Some of these results are doubtful; see the notes after them.", "values": {"surface_energy_J_per_m2": null, "work_function_eV": null}, "structure": {"cell": {"a": 6.681, "c": 12.318}, "sites": [["Ti", "2a", 0, 0, 0], ["Nb", "2b", 0, 0, 0.25], ["Nb", "6h", 0.4946, 0.9892, 0.25], ["S", "4f", "1/3", "2/3", 0.1214], ["S", "12k", 0.1666, 0.3332, 0.6224]], "relaxed_in": "r²SCAN", "starting_structure": "a calculated one from the Materials Project", "slab": {"atoms": 104, "thickness_A": 10.5, "surface_cell": {"a": 13.36, "b": 14.01, "gamma": 76.2}}}, "ground_state": {"method": "r²SCAN", "program": "dft", "energy_above_hull_meV_per_atom": 0, "magnetic_order": "ferromagnetic"}, "notes_on_the_results": {"notes": ["The slab, or the cell that it's set against, may not have kept the crystal's state of spins and orbitals. So its figures are unreliable, and none is given as a value.", "The remaining notes are on the crystal's structure and ground state.", "DFT often gives a metal weak moments that the real one lacks, so this one's may not be real."], "on_the_method": {"known_error": "None applies, since it gives no value."}}, "run_times": {"this_property": ["The learned potential PET-OMat, first guess at the structure, which DFT may not use (52 atoms): 9 s on 4 vCPUs (AMD EPYC).", "The learned potential PET-OMat, screening and relaxations of candidate slabs, 5 runs: from 9 s (at most 96 atoms) to 6.2 min (at most 162 atoms, 6 faces) on 16 vCPUs, summing to 12 min.", "r²SCAN relaxation in a fixed cell, 5 runs (spin-polarised, cell with vacuum): from 2.2 min (52 atoms, 18 k-points, 7 steps) to 27 min (104 atoms, 9 k-points, 14 steps) on 16 vCPUs (AMD EPYC), summing to 44 min.", "r²SCAN single point, 6 runs (52 atoms, spin-polarised): from 2.9 min (270 k-points) to 13 min (260 k-points) on 16 vCPUs (AMD EPYC), summing to 31 min.", "r²SCAN single point (104 atoms, 20 k-points, spin-polarised, cell with vacuum): 12 min on 32 vCPUs (AMD EPYC).", "Together these used 29 vCPU-hours.", "These runs were for 4 cuts of its faces together."]}}